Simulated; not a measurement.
{"material": "amorphous SiO₂/largely crystalline HfO₂ with an oxide layer of 75% Sn and 25% La", "family": "dipole layers between amorphous silica and largely crystalline hafnia", "design": {"dopant": "Sn", "codopant": "La", "share": 25}, "added_cations_1e14_per_cm2": {"La": 1.81, "Sn": 5.44}, "method": "Learned potentials made this structure. NEP89 quenched the two films, and PET-MAD relaxed them, and then, with every mass set to 25 u, melted the middle of the stack at 5000 K, held it at 3200 K for 4.5 ps, cooled it to 1400 K in 9 ps and then to 100 K, and relaxed it. r²SCAN at 500 eV (PAW, Γ point, dipole correction) then relaxed it for up to 12 steps, towards 0.12 eV/Å. Atoms tagged 0 stayed where the potentials put them, and those tagged 2 moved as one body. The undoped stacks' and crystalline oxides' values were calculated beforehand in the DFT code, with the same PAW files. A threshold shift is the vacuum step of a blank, which is the same stack with a layer of HfO₂, less this stack's.", "check_against_measurements": "This method missed its check: for six elements, differences between mean shifts were 0.32 V off, where 0.25 was allowed and predicting no change gives 0.44. That supports a large change's direction, and not its size. The other quantities are unchecked. No measured shift was compared for Sn.", "limits": "There is no silicon channel, gate metal or fixed charge, and the layer was put at the interface by hand. The potentials have no explicit long-range electrostatics. PET-MAD's energies favour large dipoles more than r²SCAN's do, so it probably exaggerates differences between layers. The slab's free faces can set its gap. The melt's height is fixed by an assumed volume for each oxide, which the added thickness mostly repeats.", "note": "This is one small glass. Its step scatters from glass to glass by 0.6 to 1.2 V, depending on the layer, so only the mean of many is a prediction. A state's shares are as the DFT code divides it among the atoms, and another division would give other shares.", "zero_of_the_shifts": "The blank only adds HfO₂ to HfO₂, which should shift nothing, yet its vacuum step lies 0.26 ± 0.05 V from that of the stack with no layer, for an unknown cause. So the zero of these shifts is unsure by about that much, and those from the blank were mostly more negative than the measured ones. This layer's mean shift is negative from the blank and positive from the stack with no layer, so the calculation doesn't show which way it moves a threshold.", "threshold_shift_of_all_cells_V": {"mean": -0.218, "standard_error": 0.074, "cells": 124, "mean_from_the_stack_with_no_layer": 0.048}, "r2SCAN": {"vacuum_step_hafnia_less_silica_eV": -1.604, "slab_gap_eV": 2.116, "highest_filled_state_shares": {"O": 0.94, "Si": 0.0, "Hf": 0.05, "La": 0.0, "Sn": 0.0}, "lowest_empty_state_shares": {"O": 0.54, "Si": 0.01, "Hf": 0.02, "La": 0.02, "Sn": 0.41}, "threshold_shift_V": 0.374, "largest_force_left_eV_per_angstrom": 0.722, "dopants": {"La": {"effective_coordination_number": 4.27, "oxygen_bond_angstrom": 2.363, "share_of_its_oxygens_on_Si": 0.3, "share_of_its_oxygens_on_Hf": 0.3}, "Sn": {"effective_coordination_number": 4.45, "oxygen_bond_angstrom": 1.997, "share_of_its_oxygens_on_Si": 0.48, "share_of_its_oxygens_on_Hf": 0.39}}, "Si_O_Si_bridges": 42, "oxygens_on_one_Si": 13, "O_O_bonds": 0}, "structure_from_the_learned_potentials": {"cell_angstrom": [10.5, 10.5, 30.0], "elements": "O Si O O Si Si O O O O O Si O Si O Si O O Si O O O O Si Si O Si O Si O Si O O O Si Si O O Si O O O Si O Si O Si Si Si O O O Si Si O O O Si O O O O O O O Si O O O O O O O O O Hf Hf O O O O O O O O Hf O O O O O O O Hf O O O O O O Hf Hf O O O O Hf O Hf Hf O O O Hf Hf O O O O Hf O O O Hf O Hf O O O Hf Hf Hf O Hf O Hf O Hf Hf Hf Hf O O Hf La O O O O O O O O Sn O Sn Sn Sn La O O O O O Sn O Sn", "tags": "10000011001001100010110110111100101010111001000100110000111000100000101021221112222212211222121221111221111112211112122111212222222222111122111111111111111111111111111", "positions_angstrom": [[8.425, 9.438, 9.894], [5.124, 1.172, 6.505], [5.323, 3.706, 8.843], [8.865, 1.651, 6.208], [7.66, 2.62, 6.727], [10.136, 1.412, 7.178], [5.256, 1.158, 13.063], [3.973, 0.516, 10.469], [8.237, 4.099, 6.474], [4.528, 6.225, 8.849], [7.898, 9.098, 15.642], [8.641, 9.618, 8.335], [7.549, 8.554, 5.483], [1.588, 9.205, 12.446], [2.301, 1.287, 16.033], [0.167, 6.698, 8.869], [8.772, 8.165, 7.633], [3.753, 8.69, 9.31], [2.936, 10.016, 9.704], [9.89, 0.076, 8.056], [10.367, 4.275, 10.415], [2.641, 7.964, 12.31], [0.75, 8.021, 8.073], [9.652, 7.498, 11.753], [3.351, 0.417, 16.996], [2.434, 0.303, 8.368], [7.274, 8.819, 10.856], [8.066, 7.784, 11.808], [3.152, 4.614, 11.83], [3.269, 4.422, 10.226], [5.025, 7.752, 8.893], [9.002, 6.321, 5.664], [6.223, 1.954, 10.596], [10.246, 2.674, 8.206], [9.376, 1.999, 12.434], [6.013, 2.256, 9.04], [1.731, 8.205, 16.88], [3.163, 4.462, 7.445], [0.088, 2.72, 9.875], [1.627, 5.02, 12.283], [6.668, 10.051, 11.651], [3.552, 1.296, 6.124], [1.809, 5.321, 7.143], [2.264, 0.237, 13.021], [9.44, 5.14, 6.693], [1.423, 5.681, 8.696], [2.34, 0.419, 6.759], [0.05, 4.714, 11.979], [8.935, 7.883, 6.024], [7.305, 10.165, 7.61], [1.753, 9.763, 10.785], [9.846, 3.533, 12.83], [4.047, 4.688, 8.837], [1.264, 8.144, 6.524], [5.156, 1.198, 8.143], [0.493, 4.634, 6.423], [6.173, 7.985, 10.012], [6.434, 1.13, 11.99], [9.542, 1.853, 10.797], [9.471, 5.82, 8.17], [0.996, 1.225, 6.353], [10.416, 8.448, 5.62], [10.491, 8.75, 12.243], [2.024, 6.709, 6.277], [6.22, 2.295, 6.015], [6.49, 9.203, 6.562], [7.465, 2.416, 8.331], [5.609, 8.139, 7.417], [10.196, 7.145, 10.284], [2.268, 9.375, 6.236], [1.564, 2.246, 10.34], [5.518, 10.246, 5.827], [4.36, 5.036, 24.467], [2.955, 1.556, 20.611], [6.845, 10.285, 22.699], [8.32, 3.285, 24.086], [9.583, 6.822, 20.402], [1.301, 8.982, 14.218], [2.83, 3.411, 18.534], [1.595, 3.282, 22.7], [4.362, 8.534, 24.464], [6.842, 3.286, 22.704], [9.567, 3.294, 22.499], [4.363, 1.535, 24.464], [3.833, 9.693, 16.005], [5.73, 5.036, 22.994], [4.32, 10.287, 22.507], [7.263, 0.926, 16.893], [1.687, 5.067, 16.779], [1.595, 6.782, 22.703], [1.92, 1.53, 24.514], [9.615, 1.537, 24.452], [5.516, 1.524, 20.735], [0.481, 5.032, 22.986], [7.77, 2.915, 19.289], [7.174, 8.536, 24.515], [1.919, 5.03, 24.516], [8.322, 5.311, 20.098], [10.418, 9.811, 18.63], [10.232, 1.529, 20.799], [8.762, 10.1, 17.17], [0.484, 8.531, 22.983], [4.316, 6.787, 22.508], [5.455, 4.94, 20.86], [5.441, 8.563, 20.955], [10.32, 1.069, 13.313], [3.983, 10.391, 20.39], [5.623, 8.376, 13.866], [6.711, 8.62, 19.319], [0.485, 1.531, 22.983], [7.175, 1.534, 24.514], [0.321, 8.576, 20.86], [10.092, 0.468, 16.11], [9.509, 10.173, 20.386], [6.69, 4.823, 19.025], [1.92, 8.533, 24.514], [8.248, 8.418, 20.649], [6.844, 6.785, 22.704], [1.597, 10.282, 22.697], [3.974, 3.261, 20.304], [8.251, 8.117, 18.03], [5.406, 10.134, 18.918], [9.613, 5.037, 24.46], [9.473, 3.397, 20.269], [9.615, 8.533, 24.455], [8.321, 6.783, 24.087], [4.315, 3.29, 22.509], [9.568, 6.786, 22.498], [7.173, 5.035, 24.517], [3.065, 3.281, 24.093], [8.321, 10.283, 24.084], [5.732, 1.534, 22.992], [9.571, 10.286, 22.498], [3.067, 10.281, 24.09], [5.738, 8.062, 16.842], [6.329, 1.499, 18.617], [7.922, 0.08, 19.206], [4.194, 6.772, 20.368], [3.067, 6.781, 24.093], [5.733, 8.535, 22.992], [1.532, 8.567, 18.873], [2.947, 8.576, 20.405], [0.229, 5.078, 20.908], [1.516, 4.972, 18.798], [5.974, 10.328, 15.039], [9.894, 6.096, 12.555], [7.802, 1.694, 12.718], [2.933, 5.119, 20.4], [4.279, 5.639, 12.333], [0.072, 3.657, 18.739], [0.426, 6.806, 18.893], [7.018, 5.39, 17.187], [3.246, 6.913, 18.488], [7.536, 7.151, 16.38], [2.798, 10.275, 18.398], [2.91, 1.553, 11.704], [3.278, 3.573, 16.519], [0.972, 0.359, 14.786], [0.773, 6.719, 15.256], [5.341, 3.334, 18.741], [4.628, 1.397, 17.162], [9.162, 6.574, 15.49], [5.878, 6.773, 19.209], [3.388, 3.194, 12.573], [3.757, 7.761, 16.714], [3.39, 6.687, 15.077], [4.15, 7.305, 13.348]]}, "structure_after_r2SCAN": {"cell_angstrom": [10.5, 10.5, 30.0], "elements": "O Si O O Si Si O O O O O Si O Si O Si O O Si O O O O Si Si O Si O Si O Si O O O Si Si O O Si O O O Si O Si O Si Si Si O O O Si Si O O O Si O O O O O O O Si O O O O O O O O O Hf Hf O O O O O O O O Hf O O O O O O O Hf O O O O O O Hf Hf O O O O Hf O Hf Hf O O O Hf Hf O O O O Hf O O O Hf O Hf O O O Hf Hf Hf O Hf O Hf O Hf Hf Hf Hf O O Hf La O O O O O O O O Sn O Sn Sn Sn La O O O O O Sn O Sn", "tags": "10000011001001100010110110111100101010111001000100110000111000100000101021221112222212211222121221111221111112211112122111212222222222111122111111111111111111111111111", "positions_angstrom": [[8.391, 9.477, 9.905], [5.124, 1.172, 6.505], [5.323, 3.706, 8.843], [8.865, 1.651, 6.208], [7.66, 2.62, 6.727], [10.136, 1.412, 7.178], [5.074, 1.14, 12.993], [3.906, 0.587, 10.479], [8.237, 4.099, 6.474], [4.528, 6.225, 8.849], [7.342, 9.386, 15.449], [8.641, 9.618, 8.335], [7.549, 8.554, 5.483], [1.572, 9.181, 12.497], [1.597, 1.424, 15.978], [0.167, 6.698, 8.869], [8.772, 8.165, 7.633], [3.753, 8.69, 9.31], [2.948, 10.018, 9.699], [9.89, 0.076, 8.056], [10.254, 4.307, 10.396], [2.777, 8.07, 12.5], [0.75, 8.021, 8.073], [9.605, 7.479, 11.731], [2.687, 0.493, 16.89], [2.434, 0.303, 8.368], [7.246, 8.847, 10.86], [8.036, 7.822, 11.83], [3.054, 4.524, 11.829], [3.269, 4.388, 10.234], [5.025, 7.752, 8.893], [9.002, 6.321, 5.664], [6.185, 1.928, 10.583], [10.246, 2.674, 8.206], [9.149, 2.054, 12.328], [6.013, 2.256, 9.04], [1.212, 8.296, 16.885], [3.163, 4.462, 7.445], [-0.066, 2.747, 9.858], [1.541, 5.034, 12.221], [6.598, 10.033, 11.719], [3.552, 1.296, 6.124], [1.809, 5.321, 7.143], [2.067, 0.241, 13.117], [9.44, 5.14, 6.693], [1.423, 5.681, 8.696], [2.34, 0.419, 6.759], [-0.031, 4.704, 11.954], [8.935, 7.883, 6.024], [7.305, 10.165, 7.61], [1.81, 9.741, 10.846], [9.775, 3.514, 12.816], [4.047, 4.688, 8.837], [1.264, 8.144, 6.524], [5.156, 1.198, 8.143], [0.493, 4.634, 6.423], [6.161, 7.996, 10.023], [6.305, 1.128, 11.975], [9.271, 1.959, 10.7], [9.471, 5.82, 8.17], [0.996, 1.225, 6.353], [10.416, 8.448, 5.62], [10.521, 8.679, 12.195], [2.024, 6.709, 6.277], [6.22, 2.295, 6.015], [6.49, 9.203, 6.562], [7.465, 2.416, 8.331], [5.609, 8.139, 7.417], [10.149, 7.103, 10.282], [2.268, 9.375, 6.236], [1.356, 2.224, 10.402], [5.518, 10.246, 5.827], [3.678, 5.259, 24.331], [2.328, 1.704, 20.598], [6.162, 10.508, 22.563], [7.637, 3.508, 23.95], [8.827, 7.08, 20.266], [1.057, 8.961, 14.274], [1.955, 3.47, 18.736], [0.913, 3.505, 22.564], [3.68, 8.757, 24.327], [6.16, 3.509, 22.568], [8.885, 3.516, 22.363], [3.681, 1.758, 24.328], [3.266, 9.83, 15.954], [5.048, 5.259, 22.858], [3.638, 10.51, 22.37], [6.497, 1.11, 16.73], [1.289, 4.82, 16.5], [0.913, 7.004, 22.566], [1.238, 1.753, 24.378], [8.932, 1.76, 24.316], [4.876, 1.79, 20.563], [-0.201, 5.255, 22.849], [7.078, 3.173, 19.077], [6.492, 8.759, 24.379], [1.237, 5.252, 24.379], [7.638, 5.53, 19.915], [9.7, 10.094, 18.501], [9.49, 1.769, 20.612], [8.108, 10.366, 17.033], [-0.198, 8.754, 22.847], [3.634, 7.01, 22.372], [4.796, 5.114, 20.704], [4.743, 8.844, 20.763], [10.062, 0.959, 13.042], [3.319, 10.56, 20.286], [5.545, 7.9, 14.355], [5.959, 8.874, 19.034], [-0.197, 1.754, 22.846], [6.493, 1.757, 24.378], [-0.392, 8.817, 20.701], [9.509, 0.585, 15.907], [8.758, 10.412, 20.272], [5.992, 5.085, 18.816], [1.238, 8.756, 24.378], [7.53, 8.63, 20.411], [6.162, 7.008, 22.568], [0.915, 10.505, 22.561], [3.347, 3.417, 20.3], [7.576, 8.419, 17.792], [4.642, 10.461, 18.703], [8.931, 5.26, 24.324], [8.796, 3.638, 20.084], [8.933, 8.756, 24.319], [7.638, 7.006, 23.951], [3.633, 3.513, 22.373], [8.885, 7.009, 22.362], [6.491, 5.258, 24.381], [2.383, 3.504, 23.957], [7.639, 10.506, 23.948], [5.05, 1.757, 22.856], [8.888, 10.508, 22.362], [2.385, 10.504, 23.954], [5.12, 8.384, 17.014], [5.681, 1.783, 18.521], [7.196, 0.346, 19.061], [3.559, 6.929, 20.27], [2.385, 7.004, 23.957], [5.051, 8.758, 22.856], [0.75, 8.846, 18.783], [2.275, 8.717, 20.143], [-0.41, 5.292, 20.729], [0.862, 5.257, 18.962], [5.429, 10.411, 14.91], [9.811, 6.083, 12.571], [7.597, 1.806, 12.728], [2.251, 5.279, 20.473], [4.188, 5.49, 12.463], [-0.626, 3.995, 18.549], [-0.245, 7.023, 18.771], [6.312, 5.731, 16.987], [2.647, 6.687, 18.384], [6.872, 7.435, 16.07], [2.058, 10.523, 18.286], [2.667, 1.475, 11.68], [2.29, 3.238, 16.856], [0.425, 0.295, 14.645], [0.222, 6.775, 15.196], [4.57, 3.599, 18.522], [3.737, 1.795, 16.976], [8.645, 6.844, 15.43], [5.241, 6.983, 19.157], [3.171, 3.099, 12.587], [3.203, 7.847, 16.808], [2.967, 6.655, 15.244], [4.008, 7.028, 13.613]]}, "run_times": ["melt and quench of 2 cells with the learned potential PET-MAD, 64 runs (167 atoms): 2,199 to 6,487 s each on 4 vCPUs (AMD EPYC, Intel Xeon).", "r²SCAN relaxation, 127 runs (167 atoms): 126 to 1,233 s each on 16 vCPUs (AMD EPYC, Intel Xeon).", "HSE06 single point, 4 runs (167 atoms): 661 to 1,401 s each on 16 vCPUs (AMD EPYC, Intel Xeon)."]}